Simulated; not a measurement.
{"formula": "Cs2O", "space_group": "P-3m1", "property": "relaxed structure and formation energy", "method": {"name": "r²SCAN+rVV10", "program": "dft", "known_error": "On layered crystals in our tests, it missed measured formation enthalpies by 0.08 eV per atom and volumes by 1.9% on average. Its competing phases and elements may have used any of our builds. Put on one zero, their energies agreed within 0.13 meV per atom in nine of ten, but about one magnetic run in fifty ended in another state."}, "notes": ["A learned potential took the relaxation's first steps, and DFT finished it. No distortion of lower symmetry was looked for, except any that an order of spins or orbitals brings, so the crystal may be unstable against one.", "The hull is built from a list of measured and predicted phases of these elements, in the same method. Most of those were relaxed by a learned potential and then loosely by DFT, which in a few left the potential's cell as it was.", "The formation energy is relative to bcc Cs and O₂ molecules.", "The gap in r²SCAN+rVV10 is typically 20 to 30% too narrow, by our tests."], "structure": {"cell": {"a": 4.107, "c": 6.661}, "sites": [["Cs", "2d", "1/3", "2/3", 0.2295], ["O", "1a", 0, 0, 0]], "relaxed_in": "r²SCAN+rVV10", "before_relaxation": {"source": "a calculated one from the Open Quantum Materials Database", "space_group": "P-3m1", "cell": {"a": 4.17, "c": 6.553}, "sites": [["Cs", "2d", "1/3", "2/3", 0.2314], ["O", "1a", 0, 0, 0]]}}, "values": {"formation_energy_eV_per_atom": -1.191, "energy_above_hull_meV_per_atom": 0, "cohesive_energy_eV_per_atom": 2.66, "band_gap_eV": 1.44, "gap_is_direct": false, "least_direct_gap_eV": 2.03, "density_g_per_cm3": 4.81, "volume_Å3_per_atom": 32.43, "magnetic_order": "none", "dimensions_of_bonding": 2, "is_polar": false, "nearest_neighbours_Å": {"Cs–O": 2.82}, "neighbours": {"Cs": "3 O at 2.82 Å [CsO₃, with angles of 93°]", "O": "6 Cs at 2.82 Å [OCs₆ octahedron, angles 87 to 93°]"}, "shortest_distances_of_other_pairs_Å": {"Cs–Cs": 3.87}, "lowest_mixture_of_other_formulas": [{"formula": "Cs5O2", "space_group": "C2/c", "share_of_atoms": 0.778, "formation_energy_eV_per_atom": -0.992, "structure_is_from": "Alexandria"}, {"formula": "Cs2O2", "space_group": "Immm", "share_of_atoms": 0.222, "formation_energy_eV_per_atom": -1.225, "structure_is_from": "the Materials Project"}], "energy_above_that_mixture_meV_per_atom": -147}, "measured": ["Measured on Cs2O (R-3m): band gap 2.0 eV (approximate).", "Measured on Cs2O (R-3m): band gap 2.0 eV.", "Measured on Cs2O (R-3m): cohesive energy 2.58 eV per atom (heats of formation).", "Measured on Cs2O (CdI2 type): cohesive energy 173 kcal/mol, or 2.501 eV per atom.", "Measured on Cs2O (hexagonal, R-3m): cohesive energy 2.4995 eV per atom (0 K).", "Measured on Cs2O (hexagonal, R-3m): density 4.65 g/cm³ (298 K).", "Measured on Cs2O (R-3m): density 4.65 g/cm³.", "Measured on Cs2O (R-3m): formation enthalpy -82.7 kcal/mol (298 K).", "Measured on Cs2O (hexagonal, R-3m): formation enthalpy -346 kJ/mol, or -1.195 eV/atom (298 K).", "Measured on Cs2O (R-3m): formation enthalpy -345.9 kJ/mol (298 K, thermochemical tables).", "Measured on Cs2O (R-3m): optical gap 1.65 eV (an indirect edge, at 4.2 K, by optical absorption).", "Measured on Cs2O (R-3m): smallest direct gap 2.2 eV (powder, 4.2 K, optical absorption).", "Measured on Cs2O (R-3m): volume 33.10 Å³/atom (diffraction)."], "notes_on_the_results": {"notes": ["The strongest bonds, judged by their lengths, form layers, and the shortest contact between those is Cs–Cs at 4.31 Å.", "Another structure of this formula, a measured one (COD 9009127) in space group R-3m, lies 4 meV per atom below the crystal, which counts as a tie, and has nearly the same volume.", "The relaxed crystal is itself among the listed phases, one built by analogy with a form of Rb₂O.", "No moments survive from a start with parallel spins.", "The band gap is indirect, from M to Γ. The least direct gap lies at Γ."]}, "run_times": {"relaxation_and_ground_state": ["The learned potential PET-MAD, first guess at the structure, which DFT may not use (3 atoms): 10 s on 4 vCPUs (AMD EPYC).", "r²SCAN+rVV10 single point, 2 runs (3 atoms): 6 s (144 k-points, spin-polarised) and 6 s (450 k-points) on 4 vCPUs (Intel Xeon).", "r²SCAN+rVV10 relaxation (3 atoms, 144 k-points, 6 steps): 8 s on 4 vCPUs (Intel Xeon).", "r²SCAN+rVV10 single point with band energies, 2 runs (3 atoms, 144 k-points): 4 s (bands at 11 k-points) and 6 s (bands at 104 k-points) on 4 vCPUs (Intel Xeon).", "Together these used 2.7 vCPU-minutes."]}}